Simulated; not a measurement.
{"formula": "KBaUCl6", "space_group": "P-31c", "property": "magnetic ground state among collinear orders", "method": {"name": "r²SCAN+U (U = 1 eV on uranium)", "program": "dft", "known_error": "On oxides and halides of Ce and uranium we have tested it on only two measured magnets, which are too few to give its error."}, "notes": ["The moments are spins alone, and a site's is that within a sphere whose radius is about 0.4 of its atom's shortest bond.", "The values with spin–orbit coupling rest on a further run, with no atom moved and the spins started along c. All the others leave it out. A small change in an actinide's spin doesn't show that the coupling matters little.", "The moments on uranium are the spins alone, without the orbital moment, which opposes the spin and is usually as large or larger. The real moments on uranium, and their order, may be quite different, or they may vanish.", "In our tests on UO₂, CeO₂ and CeF₃, the gap in r²SCAN+U was about 1 to 3 eV too narrow (against the measured gaps in Chen and Kaltsoyannis, J. Phys. Chem. C 126, 11426, 2022; Lukens et al., Chemical Science, 2023; and Itoh et al., Journal of Luminescence, 2009).", "With spin–orbit coupling a gap in r²SCAN+U is usually too narrow, so it needn't be nearer the real one than the gap without."], "caution": "Some of these results are doubtful; see the notes after them.", "structure": {"cell": {"a": 7.757, "c": 12.423}, "sites": [["K", "2b", 0, 0, 0], ["Ba", "2c", "1/3", "2/3", 0.25], ["U", "2d", "2/3", "1/3", 0.25], ["Cl", "12i", 0.0294, 0.3699, 0.6283]], "relaxed_in": "r²SCAN+U (U = 1 eV on uranium)", "starting_structure": "a calculated one from the Alexandria database"}, "values": {"magnetic_order": "ferromagnetic", "kind_of_order_is_decided_in_this_method": false, "net_moment_μB_per_formula_unit": 3.0, "magnetisation_T": 0.11, "site_moments_μB": {"U": 2.72}, "with_spin_orbit": {"sizes_of_spin_moments_μB": {"U": 2.61}, "net_spin_moment_μB_per_formula_unit": 2.9}, "without_it_on_the_same_k_points": {"sizes_of_spin_moments_μB": {"U": 2.72}, "net_spin_moment_μB_per_formula_unit": 3.0}}, "ground_state": {"method": "r²SCAN+U", "program": "dft", "energy_above_hull_meV_per_atom": 79}, "notes_on_the_results": {"notes": ["The magnetic order is undecided, since the lowest states are too close to rank with confidence. One of them has opposed spins and no net moment, and the values are for another. The spins lie 7.7 Å or more apart and hardly couple, so they would be paramagnetic at all but the lowest temperatures.", "This is the lowest state found from six collinear starts. The gap depends on the order: in r²SCAN+U and on the same k-points, another state, with opposed spins and no net moment, has a gap that is 0.05 eV wider.", "The electrons with a U may settle in several states, and this is the lowest that a search found in this cell. A run that starts from free atoms' orbitals, with high parallel spins, ends instead in a metal. That lies 86 meV per atom above the lowest state that a search of the orbitals finds, with both on a starting guess that a learned potential had relaxed and DFT hadn't."]}}